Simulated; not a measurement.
{"formula": "Pu2O5", "space_group": "C2/c", "property": "band gap", "method": {"name": "HSE06, without phonons or spin–orbit coupling", "program": "dft", "known_error": "We have no test on such magnets, and in our tests on four magnetic dioxides of actinides HSE06 missed the measured gap by 0.3 eV on average."}, "notes": ["The least direct gap is taken within one spin.", "HSE06's band edges were sought on its k-mesh, at points where the ground state's bands lie at or near their edges, and where its own levels pointed to a narrower gap. So a place that symmetry doesn't fix is usually taken from those bands, and is only rough.", "Spin–orbit coupling, which is left out, splits a partly filled f shell, and may change this gap markedly.", "Coordinates of k are in the reciprocal axes of the conventional cell.", "The remaining notes are on the crystal's structure and ground state.", "A partly filled 5f shell has several states in r²SCAN, and a calculation can end in one that is up to 0.1 eV per atom above the lowest, with another gap and another ranking of the magnetic orders.", "r²SCAN puts the filled 5f levels of plutonium too high and the empty ones too low, so the real gap may be much wider than r²SCAN's, as it was by 1.5 to 2 eV in our tests of three dioxides.", "r²SCAN can choose the wrong magnetic order, or give one to a crystal that really has none."], "caution": "The crystal's structure or ground state is in some doubt; see the notes after the results.", "structure": {"cell": {"a": 9.268, "b": 6.542, "c": 8.181, "beta": 115.5}, "sites": [["Pu", "4a", 0, 0, 0], ["Pu", "4e", 0, 0.4582, 0.25], ["O", "4e", 0, 0.0929, 0.25], ["O", "8f", 0.0104, 0.2944, 0.9713], ["O", "8f", 0.2199, 0.4623, 0.3561]], "relaxed_in": "r²SCAN", "starting_structure": "a guess, made by putting other elements into another crystal's structure, and relaxing or resizing it with learned potentials"}, "values": {"band_gap_eV": 2.29, "gap_type": "indirect", "valence_top_at": "Γ", "conduction_bottom_at": "near k = (0.56, 0, −0.04)", "least_direct_gap_eV": 2.33, "least_direct_gap_at": "Γ", "band_gap_with_spin_orbit_eV": null}, "ground_state": {"method": "r²SCAN", "program": "dft", "energy_above_hull_meV_per_atom": 31, "band_gap_eV": 0.58, "band_gap_with_spin_orbit_eV": 0.46, "magnetic_order": "ferromagnetic", "kind_of_order_is_decided_in_this_method": false}, "notes_on_the_results": {"notes": ["Both edges belong to the majority spin.", "HSE06 with spin–orbit coupling isn't set up here for magnets. The change that the coupling makes in r²SCAN would leave a gap of 2.17 eV, but what it does to this partly filled shell there needn't hold in HSE06.", "The remaining notes are on the crystal's structure and ground state.", "The ground state's moments on plutonium are the spins alone, without the orbital moments that spin–orbit coupling brings. The real moments on plutonium, and their order, may be quite different, or they may vanish.", "The magnetic order is undecided, since the lowest states are too close to rank with confidence.", "The gap depends on the order: in r²SCAN and on the same k-points, another state, with opposed spins and no net moment, has a gap that is 0.34 eV wider."]}, "run_times": {"this_property": ["HSE06 single point with band energies, 2 runs (14 atoms, 45 k-points, bands at 6 k-points, spin-polarised): 5.8 to 6.8 min each on 16 vCPUs (AMD EPYC).", "PBEsol+U single point, 2 runs (14 atoms, 15 k-points, spin-polarised): 13 to 16 s each on 4 vCPUs (AMD EPYC).", "PBEsol+U search for the lowest filling of the orbitals (14 atoms, 15 k-points, spin-polarised, light settings): 64 s on 4 vCPUs (AMD EPYC).", "Together these used 3.5 vCPU-hours."]}}